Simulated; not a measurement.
{"formula": "Bi4SbS7", "space_group": "Cm", "property": "orbital make-up of the electronic states", "method": {"name": "r²SCAN+rVV10, with Löwdin's projections of the states", "program": "our DFT code", "known_error": "In our tests on 61 crystals, our DFT code and VASP agreed within 0.05 eV on a centre and 1 point on a share nine times in ten, but another choice of orbitals often changes a share by 10 to 60% of itself, and typically moves a centre by 0.1 eV, or by 0.3 for an early metal's d and 0.7 for a metal's p."}, "notes": ["Our DFT code projects the states on free atoms' orbitals, made orthogonal by Löwdin's method, and our own script averages over energy, so counts and shares are approximate.", "A shell's centre is the mean energy of the middle 80% of its filled states, over all its element's atoms, and its marks are the means around their 10% and 90% points. Its count includes its share of the bonds, so a formally empty shell has one too.", "Energies are from the Fermi level, and states are counted down to −17 eV. A shell may have gaps between its marks, so its centre is a mean and needn't be a level. Weight in a distant band can pull a mark far out, and the centre too.", "Densities of states are of both spins, and are converged to about 5%, except beside narrow peaks and in dips. Those at the Fermi level are averaged over about 0.1 eV, so beside a steep edge they take in its tail.", "The rest of the states lies in shells that aren't named, such as most elements' outer s, or in no orbital, as between the atoms.", "These states are calculated without spin–orbit coupling, which would split Bi 6p and Sb 5p."], "values": {"filled_shells": {"Bi 6s": {"electrons_per_atom": 2.0, "centre_eV": -11.57, "lower_mark_eV": -15.1, "upper_mark_eV": -5.0}, "Bi 6p": {"electrons_per_atom": 2.2, "centre_eV": null, "lower_mark_eV": null, "upper_mark_eV": -2.2}, "Sb 5s": {"electrons_per_atom": 1.9, "centre_eV": -9.21, "lower_mark_eV": -14.2, "upper_mark_eV": -1.9}, "Sb 5p": {"electrons_per_atom": 2.4, "centre_eV": null, "lower_mark_eV": null, "upper_mark_eV": -2.3}, "S 3p": {"electrons_per_atom": 4.6, "centre_eV": -3.97, "lower_mark_eV": -6.9, "upper_mark_eV": -2.2}}, "states_at_the_fermi_level_per_eV_per_atom": 0.31, "mean_states_per_eV_per_atom_in_ranges_from_the_fermi_level": {"−1.5 to 0 eV": 0.076, "−0.3 to 0 eV": 0.2, "0 to 0.3 eV": 0.4, "0 to 1.5 eV": 0.55}, "shares_at_the_fermi_level_percent": {"Bi 6p": 59, "S 3p": 14, "Sb 5p": 12, "Bi 6s": 1, "the rest": 14}, "states_at_the_fermi_level_per_eV_per_atom_of_its_element": {"Bi 6s": 0.008, "Bi 6p": 0.54, "Sb 5s": 0.007, "Sb 5p": 0.45, "S 3p": 0.076}}, "structure": {"cell": {"a": 13.025, "b": 4.12, "c": 11.749, "beta": 104.81}, "sites": [["Bi", "2a", 0, 0, 0], ["Bi", "2a", 0.1114, 0, 0.4412], ["Bi", "2a", 0.3122, 0, 0.1821], ["Bi", "2a", 0.6869, 0, 0.8253], ["Sb", "2a", 0.8709, 0, 0.5625], ["S", "2a", 0.0463, 0, 0.7834], ["S", "2a", 0.2692, 0, 0.645], ["S", "2a", 0.344, 0, 0.9601], ["S", "2a", 0.4949, 0, 0.5039], ["S", "2a", 0.6564, 0, 0.0486], ["S", "2a", 0.7351, 0, 0.3633], ["S", "2a", 0.9538, 0, 0.2198]], "relaxed_in": "r²SCAN+rVV10", "starting_structure": "a calculated one from the Alexandria database"}, "ground_state": {"method": "r²SCAN+rVV10", "program": "our DFT code", "energy_above_hull_meV_per_atom": 87, "magnetic_order": "none"}, "notes_on_the_results": {"notes": ["Part of Bi 6p lies far down, among the s bands, which pull its lower mark down to −13.2 eV, and can pull its centre too, which comes out at −5.60 eV, so neither is given as a value.", "Part of Sb 5p lies far down, among the s bands, which pull its lower mark down to −13.5 eV, and can pull its centre too, which comes out at −5.74 eV, so neither is given as a value.", "Within 1.5 eV of the Fermi level the density of states, per eV and atom and averaged over about 0.1 eV, is highest (0.71) at +1.05 eV. Unaveraged, it is under 0.002, as in a gap or a very light band, from about −1.39 to −0.74 eV.", "The remaining notes are on the crystal's structure and ground state.", "The ground state's Fermi level lies about 0.7 eV above a gap of about 0.7 eV, with 1 electron between them for every 12 atoms."]}, "run_times": {"this_property": ["Our DFT code, r²SCAN+rVV10 single point with density of states (12 atoms, 243 k-points, 1,734-point k-mesh for the density of states): 2.0 min on 16 vCPUs (AMD EPYC)."]}}